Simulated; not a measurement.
{"molecule": "Ir(PMe3)", "what": "How (trimethylphosphine)iridium ionises, takes up an electron and breaks into ions, in the gas", "formula": "C3H9IrP", "ligands": {"PMe3": "trimethylphosphine"}, "about": "Each species is calculated as one molecule in vacuum, in its lowest form found. Molecules are chosen to fill series, and some have never been made.", "series": ["The ions of M(PMe3), in the gas", "The ions of IrL (L neutral), in the gas", "Ions by the loss of PMe3 from M(PMe3), in the gas", "Ions by the loss of L from IrL (L neutral), in the gas"], "method": {"program": "PySCF 2.15.1, with density fitting. Our own code converges most of its orbitals, by direct minimisation, moves the atoms, and does some of its sums in a faster order.", "structures": "Relaxed in ωB97X-D3(BJ) and def2-TZVP (def2-SVP on C and H past 12 atoms), with core potentials beyond Kr, and with diffuse s and p functions for an anion. Differences of its forces gave the harmonic vibrations. Hirshfeld's charges and spins rest on spherical, spin-restricted Hartree–Fock atoms in their ground configurations, with fractional fillings.", "search": "A neutral's shapes, conformers and spins were searched with the learned potential OrbMol-v2, and then with DFT. Each ion was relaxed in its likely spins, first in def2-SVP, from the neutral's structure, from forms that the potential proposed and, with up to 8 atoms, from stretched and bent ones. It's the lowest form that any start reached, even if its bonds changed. Other isomers weren't searched for, and may lie lower.", "energies": "Differences of single points on those structures, with all electrons and scalar relativity (X2C), in x2c-TZVPPall with diffuse s, p and d functions (on H, x2c-TZVPall with a diffuse s). Each electronic state is the lowest found in ωB97X-D3(BJ), and the other methods start from it. Open shells are unrestricted, and so is a singlet where that was found to lower it. The main method is ωB97M-V, whose VV10 term is added after convergence, and B2GP-PLYP is a double hybrid. Each species has the spin that is lowest in ωB97M-V, unless all three other functionals put another lower. PBE0, and r²SCAN more so, tend to spread a hole or an extra electron too widely, which makes such ions too stable. An anion counts only if it holds its electron, in ωB97M-V and at its own structure, since the energy of one that doesn't depends on the basis.", "CCSD(T)": "On BHandHLYP's determinant of the same state, in x2c-QZVPPall with diffuse s to f functions (on H, x2c-TZVPPall with diffuse s and p). The empty orbitals are cut to the natural ones with fillings over about 10⁻⁴, and MP2 adds the rest. The valence is correlated, with the outer core of groups 1 to 12 and the filled d shell of groups 13 and 14. It isn't extrapolated to a complete basis.", "shared_terms": "Every method's value includes the same spin–orbit shift, from two-component X2C with Boettger's screening, in a split-valence basis, with 30% exact and 70% non-collinear Slater exchange, whose spin part is scaled where a transition metal's spin would otherwise change. In tests that scaling itself lowered a state by up to 0.14 eV (2% of an ionisation energy), and which states had it isn't recorded. The shift can also miss much of a degenerate level's lowering, which matters most in small radicals of heavy metals. Adiabatic values and thresholds are for 0 K, with the same unscaled zero-point energies. Vertical ones have none. An affinity is positive where the anion lies below the neutral.", "neutrals_whose_search_was_refined_in_PBE0-D3(BJ)_in_dft": ["PMe3"]}, "checks_against_measurements": ["On 24 measured vertical ionisation energies of transition metals' compounds (d⁰ and d¹⁰ halides and oxides, metallocenes and two carbonyls), ωB97M-V is off by a mean of 0.22 eV (2.3%), which passes the limit of 5% that was set beforehand, as do its trends. It had no case like this one, so this counts as unchecked.", "On 23 measured adiabatic ionisation energies of transition metals' compounds (small oxides, carbonyls, Cp compounds and three monofluorides), ωB97M-V is off by a mean of 0.22 eV (2.9%), which passes the limit of 5% that was set beforehand, as do its trends. It had no case like this one, so this counts as unchecked.", "On 36 measured adiabatic electron affinities of transition metals' compounds (mostly oxides and carbonyls, with only two halides), ωB97M-V is off by a mean of 0.20 eV (9.8%), which passes the limit of 12% that was set beforehand, as do its trends. It had no case like this one, so this counts as unchecked.", "On 14 measured vertical detachment energies (two thirds of them of metal halides' closed-shell anions), ωB97M-V is off by a mean of 0.13 eV (2.7%), but that is too few to judge. It gave no value for 1 more. Its mean signed error is -2.0%, and its largest is 0.22 eV. Its differences between related molecules are 17% off, and 5 of the 5 that are clearly not zero have the right sign. The other methods' mean errors are PBE0-D3(BJ) 11.1% on 14, r²SCAN-D4 15.0% on 14, B2GP-PLYP-D3(BJ) 5.4% on 14, CCSD(T) 1.2% on 14.", "On 16 measured thresholds of dissociative ionisation (of halomethanes, three hydrides and three carbonyls), ωB97M-V is off by a mean of 0.25 eV (2.1%), which passes the limit of 3% that was set beforehand, as do its trends. It had no case like this one, so this counts as unchecked.", "Vertical affinities and the other thresholds have no check of their own."], "check_of_the_search": "120 of these molecules, of up to 25 atoms, were drawn at random and calculated again from other starts, with twice the search. Of 63 main-group ones, 59 kept their ionisation energies and adiabatic affinity within 0.05 eV (about 0.5% of an ionisation energy), and in 1 a value changed by over 0.2 eV or only one search found the ion. Of 57 with a transition metal, 54 kept their ionisation energies and adiabatic affinity within 0.05 eV (about 0.5% of an ionisation energy), and in none a value changed by over 0.2 eV or only one search found the ion.", "check_in_a_second_code": "Psi4 1.11 repeated ωB97M-V's single points for 56 small molecules drawn at random, from its own first guess and with no search for the electronic state. Of 99 adiabatic ionisation energies and affinities, 88 agree within 0.02 eV (about 0.2% of an ionisation energy, or 1% of an affinity), and 9 differ by over 0.1 eV. In 8 of those Psi4's total energies are the higher, as they would be if it stopped in a higher state. The median difference is 0.3 meV. ", "doubts": ["Some of these results are doubtful; see the notes after them."], "ionisation": {"vertical_ionisation_energy": {"eV": {"ωB97M-V": 6.71, "PBE0-D3(BJ)": 6.69, "r²SCAN-D4": 6.79, "B2GP-PLYP-D3(BJ)": 6.94, "CCSD(T)": 6.98}, "agreement": "They agree on its sign, and span 0.29 eV (4% of ωB97M-V's).", "of_which_eV": {"spin–orbit": -0.04}}, "adiabatic_ionisation_energy": {"eV": {"ωB97M-V": 6.53, "PBE0-D3(BJ)": 6.53, "r²SCAN-D4": 6.65, "B2GP-PLYP-D3(BJ)": 6.78, "CCSD(T)": 6.83}, "agreement": "They agree on its sign, and span 0.30 eV (5% of ωB97M-V's).", "of_which_eV": {"zero-point": 0.0, "spin–orbit": -0.05}}, "the_ion's_relaxation_from_the_neutral's_structure_in_ωB97M-V_eV": -0.18, "the_orbital_that_is_emptied_in_ωB97M-V": {"percent_on": {"Ir 6s": 50, "Ir 5d": 44}, "rms_radius_Å": 1.6, "without_that_electron_it_is_a": "triplet"}}, "attachment": {"adiabatic_electron_affinity": {"eV": {"ωB97M-V": -0.16, "PBE0-D3(BJ)": 0.07, "r²SCAN-D4": 0.19, "B2GP-PLYP-D3(BJ)": 0.37, "CCSD(T)": 0.41}, "agreement": "They disagree on its sign, and span 0.57 eV (356% of ωB97M-V's).", "of_which_eV": {"zero-point": 0.04, "spin–orbit": -0.3}}, "anion's_vertical_detachment_energy": {"eV": {"ωB97M-V": -0.09, "PBE0-D3(BJ)": 0.13, "r²SCAN-D4": 0.23, "B2GP-PLYP-D3(BJ)": 0.42, "CCSD(T)": 0.47}, "agreement": "They disagree on its sign, and span 0.56 eV (622% of ωB97M-V's).", "of_which_eV": {"spin–orbit": -0.3}}, "the_extra_electron's_orbital_in_the_relaxed_anion_in_ωB97M-V": {"percent_on": {"Ir 5d": 98}, "rms_radius_Å": 1.2, "without_that_electron_it_is_a": "doublet"}, "notes": ["At the neutral's structure, Ir(PMe3)⁻ isn't bound in these calculations, so no vertical affinity is given.", "In ωB97M-V the anion lies above the neutral and a free electron, so it's at best metastable."]}, "breaking": {"a_threshold_is": "The least energy that an electron has to bring, for two parts at rest in their lowest forms. An ion can appear later than that, since no barrier or rate of breaking is calculated, and attachment happens only at the molecule's resonances, which aren't calculated either. A negative threshold means that the step gives out energy. To break a bond into neutrals or an ion pair, an electron usually has to excite the molecule first, which can take several eV more than the energy given. Only the breaks that are listed were calculated, and another, such as one within a ligand or the loss of H2 or HX, may need less.", "breaks": [{"parts": [{"species": "Ir", "name": "iridium atom", "spins": {"Ir": "quartet", "Ir⁺": "quintet", "Ir⁻": "triplet"}, "in_ωB97M-V_eV": {"adiabatic ionisation energy": 8.86, "adiabatic electron affinity": 1.39}}, {"species": "PMe3", "name": "trimethylphosphine", "spins": {"PMe3": "singlet", "PMe3⁺": "doublet"}, "in_ωB97M-V_eV": {"adiabatic ionisation energy": 7.79}, "notes": ["No form of PMe3⁻ was found that holds its electron and lies less than 1 eV above PMe3, in ωB97X-D3(BJ) and without zero-point energy."]}], "thresholds": [{"bond dissociation energy at 0 K": "Ir(PMe3) → Ir + PMe3", "eV": {"ωB97M-V": 2.54, "PBE0-D3(BJ)": 2.73, "r²SCAN-D4": 2.95, "B2GP-PLYP-D3(BJ)": 3.02, "CCSD(T)": 2.84}, "agreement": "They agree on its sign, and span 0.48 eV (19% of ωB97M-V's).", "of_which_eV": {"zero-point": -0.05, "spin–orbit": -0.31}}, {"dissociative ionisation": "e⁻ + Ir(PMe3) → Ir⁺ + PMe3 + 2 e⁻", "eV": {"ωB97M-V": 11.4, "PBE0-D3(BJ)": 11.59, "r²SCAN-D4": 11.79, "B2GP-PLYP-D3(BJ)": 11.83, "CCSD(T)": 11.51}, "agreement": "They agree on its sign, and span 0.43 eV (4% of ωB97M-V's).", "of_which_eV": {"zero-point": -0.05, "spin–orbit": -0.26}, "dissociation_energy_of_Ir(PMe3)⁺_into_these_in_ωB97M-V_eV": 4.87}, {"dissociative ionisation": "e⁻ + Ir(PMe3) → Ir + PMe3⁺ + 2 e⁻", "eV": {"ωB97M-V": 10.33, "PBE0-D3(BJ)": 10.3, "r²SCAN-D4": 10.46, "B2GP-PLYP-D3(BJ)": 10.7, "CCSD(T)": 10.69}, "agreement": "They agree on its sign, and span 0.40 eV (4% of ωB97M-V's).", "of_which_eV": {"zero-point": -0.07, "spin–orbit": -0.31}, "dissociation_energy_of_Ir(PMe3)⁺_into_these_in_ωB97M-V_eV": 3.8}, {"dissociative attachment": "e⁻ + Ir(PMe3) → Ir⁻ + PMe3", "eV": {"ωB97M-V": 1.15, "PBE0-D3(BJ)": 1.32, "r²SCAN-D4": 1.36, "B2GP-PLYP-D3(BJ)": 1.52, "CCSD(T)": 1.18}, "agreement": "They agree on its sign, and span 0.37 eV (32% of ωB97M-V's).", "of_which_eV": {"zero-point": -0.05, "spin–orbit": -0.09}, "dissociation_energy_of_Ir(PMe3)⁻_into_these_in_ωB97M-V_eV": 0.99}, {"ion pair": "e⁻ + Ir(PMe3) → Ir⁻ + PMe3⁺ + e⁻", "eV": {"ωB97M-V": 8.94, "PBE0-D3(BJ)": 8.89, "r²SCAN-D4": 8.87, "B2GP-PLYP-D3(BJ)": 9.2, "CCSD(T)": 9.03}, "agreement": "They agree on its sign, and span 0.33 eV (4% of ωB97M-V's).", "of_which_eV": {"zero-point": -0.07, "spin–orbit": -0.09}}]}], "notes": ["In ωB97M-V the lowest dissociative ionisation here is e⁻ + Ir(PMe3) → Ir + PMe3⁺ + 2 e⁻, at 10.33 eV. It's the lowest in the other methods too."]}, "structures": [{"species": "Ir(PMe3)", "spin": "doublet", "⟨S²⟩_in_ωB97M-V": 0.75, "spins_relaxed": ["doublet", "quartet"], "starts_relaxed": {"by the learned potential": 38, "by DFT": 2}, "in_ωB97X-D3(BJ)": {"parts": [{"part": "Ir", "count": 1, "Hirshfeld_charge_e": -0.24, "Hirshfeld_spin": 1.01}, {"part": "PMe3", "count": 1, "distances_Å": {"Ir–P": 2.115}, "Hirshfeld_charge_e": 0.24, "Hirshfeld_spin": 0.0}], "zero_point_energy_eV": 3.143, "atoms_Å": "Ir 0.000 0.000 0.000; C -0.465 3.314 -0.049; P 0.686 1.953 -0.433; C 2.203 2.476 0.433; C 1.105 2.283 -2.176; H -0.707 3.290 1.023; H -0.027 4.291 -0.307; H -1.397 3.168 -0.614; H 3.017 1.779 0.188; H 2.495 3.498 0.142; H 2.032 2.438 1.518; H 1.461 3.317 -2.310; H 0.215 2.118 -2.800; H 1.887 1.581 -2.499"}}, {"species": "Ir(PMe3)⁺", "spin": "triplet", "⟨S²⟩_in_ωB97M-V": 2.0, "spins_relaxed": ["singlet", "triplet", "quintet"], "electronic_energies_of_other_low_spins_over_this_one_eV": {"singlet": {"ωB97M-V": 0.23, "PBE0-D3(BJ)": 0.24, "r²SCAN-D4": 0.23, "B2GP-PLYP-D3(BJ)": 0.26, "note": "This is a mixture of spins (⟨S²⟩ is 0.99 in ωB97M-V), so the pure singlet's gap may differ much. It's probably about twice as large."}}, "starts_relaxed": {"by the learned potential": 24, "by DFT": 5}, "in_ωB97X-D3(BJ)": {"parts": [{"part": "Ir", "count": 1, "Hirshfeld_charge_e": 0.38, "Hirshfeld_spin": 1.95}, {"part": "PMe3", "count": 1, "distances_Å": {"Ir–P": 2.211}, "Hirshfeld_charge_e": 0.62, "Hirshfeld_spin": 0.05}], "zero_point_energy_eV": 3.146, "atoms_Å": "Ir 0.000 0.000 0.000; C -0.489 3.299 -0.059; P 0.728 2.034 -0.472; C 2.231 2.451 0.432; C 1.106 2.236 -2.224; H -0.717 3.263 1.017; H -0.090 4.293 -0.309; H -1.415 3.129 -0.627; H 3.033 1.746 0.171; H 2.549 3.472 0.173; H 2.044 2.396 1.515; H 1.453 3.264 -2.413; H 0.206 2.045 -2.826; H 1.893 1.529 -2.522"}}, {"species": "Ir(PMe3)⁻", "spin": "singlet", "⟨S²⟩_in_ωB97M-V": 0.01, "spins_relaxed": ["singlet", "triplet"], "electronic_energies_of_other_low_spins_over_this_one_eV": {"triplet": {"ωB97M-V": 0.02, "PBE0-D3(BJ)": 0.14, "r²SCAN-D4": 0.17, "B2GP-PLYP-D3(BJ)": 0.48}}, "starts_relaxed": {"by the learned potential": 20, "by DFT": 4}, "in_ωB97X-D3(BJ)": {"parts": [{"part": "Ir", "count": 1, "Hirshfeld_charge_e": -0.79}, {"part": "PMe3", "count": 1, "distances_Å": {"Ir–P": 2.056}, "Hirshfeld_charge_e": -0.21}], "zero_point_energy_eV": 3.103, "atoms_Å": "Ir 0.000 0.000 0.000; C -0.435 3.338 -0.068; P 0.671 1.896 -0.425; C 2.206 2.510 0.408; C 1.117 2.315 -2.173; H -0.680 3.331 1.004; H 0.030 4.303 -0.338; H -1.371 3.207 -0.631; H 3.033 1.827 0.163; H 2.470 3.538 0.102; H 2.050 2.476 1.496; H 1.464 3.359 -2.281; H 0.234 2.151 -2.807; H 1.907 1.626 -2.506"}}], "notes_on_the_results": {"doubts": ["ωB97M-V is 0.57 eV from CCSD(T) for the adiabatic electron affinity (and over 0.35 eV for the anion's vertical detachment energy and 1 threshold), so the main value is unsure.", "CCSD(T) is unsure, since its triples move it by 0.63 eV for e⁻ + Ir(PMe3) → Ir⁺ + PMe3 + 2 e⁻.", "The spin–orbit shift, which is only rough for a transition metal's ions, is 0.31 eV for e⁻ + Ir(PMe3) → Ir + PMe3⁺ + 2 e⁻ (and over 0.3 eV for 1 more threshold).", "The triplet of Ir(PMe3)⁻ lies too close to its singlet to be sure of its spin.", "The methods disagree on the spin of Ir⁺: the triplet is lower in ωB97M-V, by up to 0.13 eV. The relaxed Ir⁺ is taken as the quintet in every method.", "Ir(PMe3)⁻ holds its electron so weakly that more diffuse functions might bind it markedly more."]}, "run_times": ["search over shapes, conformers and spins, with the learned potential OrbMol-v2 (14 atoms): 42 s on 4 vCPUs (AMD EPYC).", "ωB97X-D3(BJ) relaxations of a neutral species, with its vibrations, and its single points in four functionals and with spin–orbit coupling, and its ions at that structure, its Hartree–Fock orbitals and its dipole in small fields, in PySCF (14 atoms): 1,175 s on 8 vCPUs (AMD EPYC).", "CCSD(T) in a quadruple-zeta basis, in PySCF, 5 runs (14 atoms): 962 to 3,467 s each on 16 vCPUs (AMD EPYC, Intel Xeon).", "search over the ions' shapes, conformers and spins, with the learned potential OrbMol-v2, 2 runs (13 to 14 atoms): 29 to 60 s each on 4 vCPUs (AMD EPYC, Intel Xeon).", "ωB97X-D3(BJ) relaxations of a cation, with its vibrations, and its single points in four functionals and with spin–orbit coupling, in PySCF (14 atoms): 785 s on 8 vCPUs (AMD EPYC).", "ωB97X-D3(BJ) relaxations of an anion, with its vibrations, and its single points in four functionals and with spin–orbit coupling, in PySCF (14 atoms): 900 s on 8 vCPUs (AMD EPYC).", "ωB97X-D3(BJ) relaxations of a neutral species, with its vibrations, and its single points in four functionals and with spin–orbit coupling, and its ions at that structure, its Hartree–Fock orbitals and its dipole in small fields, in PySCF, 2 runs (1 to 13 atoms): 168 to 248 s each on 4 vCPUs (AMD EPYC).", "CCSD(T) in a quadruple-zeta basis, in PySCF, 3 runs (1 atoms): 50 to 87 s each on 4 vCPUs (AMD EPYC).", "ωB97X-D3(BJ) relaxations of a cation, with its vibrations, and its single points in four functionals and with spin–orbit coupling, in PySCF, 2 runs (1 to 13 atoms): 110 to 298 s each on 4 vCPUs (AMD EPYC).", "ωB97X-D3(BJ) relaxations of an anion, with its vibrations, and its single points in four functionals and with spin–orbit coupling, in PySCF (1 atoms): 156 s on 4 vCPUs (Intel Xeon).", "CCSD(T) in a quadruple-zeta basis, in PySCF, 2 runs (13 atoms): 243 to 280 s each on 8 vCPUs (AMD EPYC).", "ωB97X-D3(BJ) relaxations of an anion, in PySCF (13 atoms): 48 s on 4 vCPUs (AMD EPYC).", "a repeat of two charges' ωB97M-V single points, for the orbital between them, in PySCF (14 atoms): 178 s on 8 vCPUs (Intel Xeon)."]}